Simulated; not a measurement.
{"formula": "K4LaAc3Se8", "space_group": "R-3m", "property": "orbital make-up of the electronic states", "method": {"name": "r²SCAN+rVV10, with Löwdin's projections of the states", "program": "our DFT code", "known_error": "In our tests on 61 crystals, our DFT code and VASP agreed within 0.05 eV on a centre and 1 point on a share nine times in ten, but another choice of orbitals often changes a share by 10 to 60% of itself, and typically moves a centre by 0.1 eV, or by 0.3 for an early metal's d and 0.7 for a metal's p."}, "notes": ["Our DFT code projects the states on free atoms' orbitals, made orthogonal by Löwdin's method, and our own script averages over energy, so counts and shares are approximate.", "A shell's centre is the mean energy of the middle 80% of its filled states, over all its element's atoms, and its marks are the means around their 10% and 90% points. Its count includes its share of the bonds, so a formally empty shell has one too.", "Energies are from the valence-band top, and states are counted down to −12 eV, or −17 for K 3p, La 5d, Ac 6d and Se 4p. A shell may have gaps between its marks, so its centre is a mean and needn't be a level. Weight in a distant band can pull a mark far out, and the centre too.", "The shares of the highest filled and the lowest empty state are means over any states that are degenerate with them. Those within 0.3 eV can differ, since a flatter band nearby can outweigh that state.", "The rest of the states lies in shells that aren't named, such as most elements' outer s, or in no orbital, as between the atoms. Most metals' empty p shells aren't projected on, so their neighbours' counts and shares take in part of that weight.", "The d shells of La and Ac are wide enough to take in part of the neighbours' states, so their weight in the filled states can be too high.", "The f shell of La is empty in the free atom, so its count is mixed in from other states, and its weight in the filled states depends much on the projection.", "The f shell of Ac is empty in the free atom, so its count is mixed in from other states, and its weight in the filled states depends much on the projection.", "These states are calculated without spin–orbit coupling, which would split Se 4p.", "The remaining notes are on the crystal's structure and ground state.", "The gap in r²SCAN+rVV10 is typically 20 to 30% too narrow, by our tests.", "With spin–orbit coupling a gap in r²SCAN+rVV10 is usually too narrow, so it needn't be nearer the real one than the gap without."], "values": {"filled_shells": {"K 3p": {"electrons_per_atom": 6.0, "centre_eV": -12.66, "lower_mark_eV": -12.8, "upper_mark_eV": -12.6}, "La 5d": {"electrons_per_atom": 1.7, "centre_eV": null, "lower_mark_eV": null, "upper_mark_eV": -0.7}, "La 4f": {"electrons_per_atom": 0.2, "centre_eV": -0.5, "lower_mark_eV": -2.7, "upper_mark_eV": -0.1}, "Ac 6d": {"electrons_per_atom": 1.8, "centre_eV": null, "lower_mark_eV": null, "upper_mark_eV": -0.7}, "Ac 5f": {"electrons_per_atom": 0.4, "centre_eV": -1.59, "lower_mark_eV": -10.0, "upper_mark_eV": -0.2}, "Se 4p": {"electrons_per_atom": 4.8, "centre_eV": -0.92, "lower_mark_eV": -1.8, "upper_mark_eV": -0.2}}, "shares_within_0.3_eV_of_the_valence_band_top_percent": {"Se 4p": 89, "Ac 5f": 5, "Ac 6d": 2, "La 4f": 1, "the rest": 3}, "shares_within_0.3_eV_of_the_conduction_band_bottom_percent": {"Ac 6d": 52, "La 5d": 23, "Se 4p": 8, "La 4f": 2, "Ac 5f": 1, "the rest": 14}, "shares_of_the_highest_filled_state_percent": {"Se 4p": 88, "Ac 5f": 8, "La 4f": 2, "the rest": 2}, "shares_of_the_lowest_empty_state_percent": {"Ac 6d": 51, "La 5d": 27, "Se 4p": 8, "the rest": 14}}, "structure": {"cell": {"a": 9.037, "c": 22.692}, "sites": [["K", "3a", 0, 0, 0], ["K", "9e", 0.5, 0, 0], ["La", "3b", 0, 0, 0.5], ["Ac", "9d", 0.5, 0, 0.5], ["Se", "6c", 0, 0, 0.2412], ["Se", "18h", 0.1634, 0.8366, 0.5732]], "relaxed_in": "r²SCAN+rVV10", "starting_structure": "a calculated one from the Alexandria database"}, "ground_state": {"method": "r²SCAN+rVV10", "program": "our DFT code", "energy_above_hull_meV_per_atom": 2, "magnetic_order": "none"}, "notes_on_the_results": {"notes": ["Part of La 5d lies far down, among the s bands, which pull its lower mark down to −9.6 eV, and can pull its centre too, which comes out at −1.97 eV, so neither is given as a value.", "Part of Ac 6d lies far down, among the s bands, which pull its lower mark down to −11.1 eV, and can pull its centre too, which comes out at −2.54 eV, so neither is given as a value.", "The highest energy at which K 3p holds most of the states is −12.56 eV, and the next band begins 1.15 eV above that."]}, "run_times": {"this_property": ["Our DFT code, r²SCAN+rVV10 single point with density of states (16 atoms, 4×4×4 k-mesh, 8×8×8 k-mesh for the density of states): 1.8 min on 16 vCPUs (Intel Xeon)."]}}